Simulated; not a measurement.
{"formula": "La5Ge3", "space_group": "P6_3/mcm", "property": "formation and cohesive energy", "units": {"formation energy": "eV per atom", "cohesive energy": "eV per atom"}, "notes": ["These energies are for 0 K, without zero-point motion, and without spin–orbit coupling unless their method names it.", "The starting structure is a calculated one from the Materials Project, with 16 atoms in the primitive cell.", "Each ground state has the lowest of a few collinear magnetic orders, which needn't be the real crystal's.", "A method without structure_from relaxed the crystal itself. Its time sums all of its runs on this crystal, with any search of magnetic orders. A method with structure_from starts from that ground state, whose runs its time leaves out, and so does one with relaxed_again_from, which then relaxes the crystal by its own method. Runs on elements and free atoms, which many crystals share, are mostly left out too. Machines differ, so like runs' times can differ severalfold. K-points are counted before symmetry."], "calculated": {"learned potentials": [{"method": "MACE-MPA-0 (a learned potential that was trained on PBE), at its own relaxed structure and not DFT's", "program": "UPET 0.3.1; MACE 0.3.16; ASE 3.30", "values": {"formation energy": -0.716}, "vCPU_hours": 0.35, "longest_run": "The learned potentials MACE-MPA-0, PET-MAD, PET-OMat and PET-OMATPES, relaxation in each (4 atoms): 41 s on 4 vCPUs (AMD EPYC)", "time_is_shared_with": ["PET-OMATPES", "PET-OMat"]}, {"method": "PET-OMat (a learned potential that was trained on PBE), at its own relaxed structure and not DFT's", "program": "UPET 0.3.1; MACE 0.3.16; ASE 3.30", "values": {"formation energy": -0.696}, "vCPU_hours": 0.35, "longest_run": "The learned potentials MACE-MPA-0, PET-MAD, PET-OMat and PET-OMATPES, relaxation in each (4 atoms): 41 s on 4 vCPUs (AMD EPYC)", "time_is_shared_with": ["PET-OMATPES", "MACE-MPA-0"]}, {"method": "PET-OMATPES (a learned potential that was trained on r²SCAN), at its own relaxed structure and not DFT's", "program": "UPET 0.3.1; MACE 0.3.16; ASE 3.30", "values": {"formation energy": -0.832}, "vCPU_hours": 0.35, "longest_run": "The learned potentials MACE-MPA-0, PET-MAD, PET-OMat and PET-OMATPES, relaxation in each (4 atoms): 41 s on 4 vCPUs (AMD EPYC)", "time_is_shared_with": ["PET-OMat", "MACE-MPA-0"]}], "the local density approximation": [{"method": "LDA", "program": "our DFT code", "notes": ["Its PAW files were made for PBE, and in tests two programs' LDA formation energies typically differed by 0.01 eV per atom, and by 0.02 in oxides."], "values": {"formation energy": -0.675}, "magnetic_order": "none", "vCPU_hours": 1.4, "longest_run": "Our DFT code, LDA single point (16 atoms, 96 k-points, spin-polarised, light settings): 2.4 min on 4 vCPUs (Intel Xeon)"}], "GGAs": [{"method": "AM05", "program": "VASP 6.6.1", "values": {"formation energy": -0.687}, "magnetic_order": "none"}, {"method": "BLYP", "program": "our DFT code", "values": {"formation energy": -0.68}, "magnetic_order": "none", "vCPU_hours": 1.4, "longest_run": "Our DFT code, BLYP single point (16 atoms, 80 k-points, spin-polarised, light settings): 2.4 min on 4 vCPUs (Intel Xeon)"}, {"method": "PBE", "program": "VASP 6.6.1", "values": {"formation energy": -0.697}, "magnetic_order": "none"}, {"method": "PBE", "program": "our DFT code", "values": {"formation energy": -0.696}, "magnetic_order": "none", "vCPU_hours": 1.5, "longest_run": "Our DFT code, PBE single point (16 atoms, 80 k-points, spin-polarised, light settings): 2.4 min on 4 vCPUs (Intel Xeon)"}, {"method": "PBEsol", "program": "our DFT code", "values": {"formation energy": -0.693}, "magnetic_order": "none", "vCPU_hours": 1.4, "longest_run": "Our DFT code, PBEsol single point (16 atoms, 96 k-points, spin-polarised, light settings): 2.1 min on 4 vCPUs (Intel Xeon)"}, {"method": "PBEsol", "program": "VASP 6.6.1", "values": {"formation energy": -0.693}, "magnetic_order": "none"}, {"method": "revPBE", "program": "our DFT code", "values": {"formation energy": -0.697}, "magnetic_order": "none", "vCPU_hours": 1.7, "longest_run": "Our DFT code, revPBE relaxation (16 atoms, 150 k-points, spin-polarised, 5 steps): 61 s on 16 vCPUs (AMD EPYC)"}, {"method": "RPBE", "program": "our DFT code", "values": {"formation energy": -0.696}, "magnetic_order": "none", "vCPU_hours": 2.3, "longest_run": "Our DFT code, RPBE single point (16 atoms, 80 k-points, spin-polarised, light settings): 2.3 min on 4 vCPUs (Intel Xeon)"}], "GGAs with dispersion forces": [{"method": "BEEF-vdW", "program": "VASP 6.6.1", "values": {"formation energy": -0.692}, "magnetic_order": "none"}, {"method": "optB86b-vdW", "program": "VASP 6.6.1", "values": {"formation energy": -0.716}, "magnetic_order": "none"}, {"method": "optB88-vdW", "program": "VASP 6.6.1", "values": {"formation energy": -0.72}, "magnetic_order": "none"}, {"method": "PBE+D3", "program": "our DFT code", "values": {"formation energy": -0.71}, "magnetic_order": "none", "vCPU_hours": 1.7, "longest_run": "Our DFT code, PBE+D3 single point (16 atoms, 96 k-points, spin-polarised, light settings): 94 s on 4 vCPUs (Intel Xeon)"}, {"method": "rev-vdW-DF2", "program": "VASP 6.6.1", "values": {"formation energy": -0.711}, "magnetic_order": "none"}, {"method": "revPBE+D3", "program": "our DFT code", "values": {"formation energy": -0.719}, "magnetic_order": "none", "vCPU_hours": 1.5, "longest_run": "Our DFT code, revPBE+D3 relaxation (16 atoms, 150 k-points, spin-polarised, 5 steps): 47 s on 16 vCPUs (Intel Xeon)"}, {"method": "rVV10", "program": "VASP 6.6.1", "values": {"formation energy": -0.667}, "magnetic_order": "none"}, {"method": "vdW-DF-cx", "program": "VASP 6.6.1", "values": {"formation energy": -0.715}, "magnetic_order": "none"}, {"method": "vdW-DF2", "program": "VASP 6.6.1", "values": {"formation energy": -0.665}, "magnetic_order": "none"}, {"method": "vdW-DF3-opt2", "program": "VASP 6.6.1", "values": {"formation energy": -0.71}, "magnetic_order": "none"}, {"method": "BEEF-vdW, with its ensemble's spread", "program": "VASP 6.6.1", "relaxed_again_from": "r²SCAN", "uncertainty_of_the_calculation": {"formation energy": 0.11}, "values": {"formation energy": -0.692}}], "meta-GGAs": [{"method": "LAK", "program": "VASP 6.6.1", "values": {"formation energy": -0.714}, "magnetic_order": "ferromagnetic, undecided", "notes_on_the_results": {"notes": ["Its formation energy is from double hcp La (space group P6_3/mmc, antiferromagnetic in LAK, unlike the real metal) and Ge (space group Fd-3m)."]}}, {"method": "MS2", "program": "VASP 6.6.1", "notes": ["In our tests on magnetic metals, MS2's runs in VASP on one structure settled in states up to 0.17 eV per atom apart."], "values": {"formation energy": -0.717}, "magnetic_order": "ferromagnetic, undecided"}, {"method": "revTPSS", "program": "VASP 6.6.1", "notes": ["In our tests this functional took one or more elements, which it isn't run on, to energies that seem too low by over 0.1 eV per atom. A compound could do the same."], "values": {"formation energy": -0.757}, "magnetic_order": "none"}, {"method": "r²SCAN", "program": "our DFT code", "values": {"formation energy": -0.813, "cohesive energy": 4.72}, "magnetic_order": "ferromagnetic, undecided", "vCPU_hours": 3.4, "longest_run": "Our DFT code, r²SCAN single point with band energies (16 atoms, 252 k-points, bands at 68 k-points, spin-polarised): 3.4 min on 4 vCPUs (Intel Xeon 6975P-C)"}, {"method": "r²SCAN", "program": "VASP 6.6.1", "values": {"formation energy": -0.817, "cohesive energy": 4.73}, "magnetic_order": "ferromagnetic, undecided"}, {"method": "r²SCAN", "program": "ABINIT 10.8.3", "values": {"formation energy": -0.809}, "magnetic_order": "ferromagnetic, undecided"}, {"method": "r²SCAN+D3", "program": "our DFT code", "values": {"formation energy": -0.819}, "magnetic_order": "ferromagnetic, undecided", "vCPU_hours": 2.9, "longest_run": "Our DFT code, r²SCAN+D3 single point (16 atoms, 80 k-points, spin-polarised, light settings): 2.1 min on 4 vCPUs (Intel Xeon)"}, {"method": "r²SCAN+D4", "program": "our DFT code", "values": {"formation energy": -0.814}, "magnetic_order": "ferromagnetic, undecided", "vCPU_hours": 2.5, "longest_run": "Our DFT code, r²SCAN+D4 single point (16 atoms, 80 k-points, spin-polarised, light settings): 2.1 min on 4 vCPUs (AMD EPYC)"}, {"method": "r²SCAN+rVV10", "program": "our DFT code", "values": {"formation energy": -0.818, "cohesive energy": 4.98}, "magnetic_order": "ferromagnetic, undecided", "vCPU_hours": 2.8, "longest_run": "Our DFT code, r²SCAN+rVV10 single point (32 atoms, 48 k-points, spin-polarised, light settings): 66 s on 16 vCPUs (Intel Xeon)"}, {"method": "SCAN", "program": "VASP 6.6.1", "values": {"formation energy": -0.792}, "magnetic_order": "ferromagnetic"}], "hybrid functionals": [{"method": "B3LYP", "program": "our DFT code", "values": {"formation energy": -0.803}, "magnetic_order": "none", "vCPU_hours": 33, "longest_run": "Our DFT code, B3LYP relaxation (16 atoms, 36 k-points, spin-polarised, 5 steps): 35 min on 16 vCPUs (Intel Xeon)"}, {"method": "HSE06", "program": "our DFT code", "values": {"formation energy": -0.822}, "magnetic_order": "ferromagnetic, undecided", "vCPU_hours": 16, "longest_run": "Our DFT code, HSE06 relaxation (16 atoms, 36 k-points, spin-polarised, 4 steps): 26 min on 16 vCPUs (AMD EPYC)"}, {"method": "HSE06", "program": "VASP 6.6.1", "values": {"formation energy": -0.828}, "magnetic_order": "none"}, {"method": "HSE06+D3", "program": "our DFT code", "values": {"formation energy": -0.849}, "magnetic_order": "ferromagnetic, undecided", "vCPU_hours": 18, "longest_run": "Our DFT code, HSE06+D3 relaxation (16 atoms, 36 k-points, spin-polarised, 5 steps): 23 min on 16 vCPUs (AMD EPYC)"}, {"method": "HSEsol", "program": "our DFT code", "values": {"formation energy": -0.815}, "magnetic_order": "ferromagnetic, undecided", "vCPU_hours": 21, "longest_run": "Our DFT code, HSEsol relaxation (16 atoms, 36 k-points, spin-polarised, 5 steps): 36 min on 16 vCPUs (Intel Xeon)"}, {"method": "PBE0", "program": "our DFT code", "values": {"formation energy": -0.852}, "magnetic_order": "ferromagnetic, undecided", "vCPU_hours": 16, "longest_run": "Our DFT code, PBE0 relaxation (16 atoms, 36 k-points, spin-polarised, 6 steps): 24 min on 16 vCPUs (AMD EPYC)"}, {"method": "r²SCAN0", "program": "our DFT code", "values": {"formation energy": -0.927}, "magnetic_order": "ferromagnetic, undecided", "vCPU_hours": 15, "longest_run": "Our DFT code, r²SCAN0 relaxation (16 atoms, 36 k-points, spin-polarised, 4 steps): 16 min on 16 vCPUs (AMD EPYC)"}, {"method": "r²SCANh", "program": "our DFT code", "values": {"formation energy": -0.86}, "magnetic_order": "ferromagnetic, undecided", "vCPU_hours": 13, "longest_run": "Our DFT code, r²SCANh relaxation (16 atoms, 36 k-points, spin-polarised, 4 steps): 16 min on 16 vCPUs (AMD EPYC)"}]}, "without_a_value": [{"methods": ["r²SCAN-L in VASP"], "why": "Our set-up doesn't run it."}, {"methods": ["OFR2 in VASP"], "why": "Our set-up doesn't run it."}, {"methods": ["AFQMC on cohesion, on r²SCAN in our DFT code"], "why": "Our set-up doesn't run it: AFQMC isn't set up for La, for want of an atomic dataset with which its Hartree–Fock and RPA parts are known to be sound."}, {"methods": ["diffusion Monte Carlo on cohesion, on r²SCAN in our DFT code"], "why": "Our set-up doesn't run it: As it's set up here, diffusion Monte Carlo takes only an insulator without moments, and this crystal isn't one."}, {"methods": ["the RPA on formation and cohesion, on r²SCAN in our DFT code"], "why": "Our set-up doesn't run it: For the magnetic cell of this crystal, with 16 atoms in 491 Å³, one of the RPA's runs could outlast the 20 hours on 32 vCPUs that a run is given here. The time also goes by a cell's electrons and its symmetry, and is longer for a metal, a magnet or a narrow gap, which take a finer k-mesh here. That goes by its ground state in r²SCAN, and not by the real crystal."}]}